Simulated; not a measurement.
{"formula": "BaAl2TeO6", "space_group": "C2/c", "property": "effective masses", "method": {"name": "r²SCAN without spin–orbit coupling or phonons, as the bare bands' conductivity masses, averaged over each edge's carriers at 300 K", "program": "The DFT code and BoltzTraP2 26.3.1"}, "notes": ["A carrier's mass is the harmonic mean over directions.", "The distance to the next band is the least at one k-point, among the states within 0.1 eV of the edge.", "Spin–orbit coupling on its heavy atoms can change the masses markedly.", "Coordinates of k are in the reciprocal axes of the conventional cell.", "The remaining notes are on the crystal's structure and ground state.", "The gap in r²SCAN is typically 20 to 30% too narrow, by our tests."], "caution": "Some of these results are doubtful; see the notes after them.", "structure": {"cell": {"a": 10.567, "b": 10.021, "c": 5.891, "beta": 106.76}, "sites": [["Ba", "4e", 0, 0.1487, 0.25], ["Al", "8f", 0.2286, 0.0913, 0.809], ["Te", "4e", 0, 0.6423, 0.25], ["O", "8f", 0.1098, 0.3489, 0.1002], ["O", "8f", 0.1168, 0.2276, 0.6886], ["O", "8f", 0.1898, 0.0115, 0.0504]], "relaxed_in": "r²SCAN", "starting_structure": "a calculated one from the Alexandria database"}, "values": {"electron_mass_mₑ": 5.2, "electron_masses_by_direction_mₑ": {"at 11° from c": 3.0, "along b": 5.9, "at 11° from the normal to the bc plane": 14}, "electron_density_of_states_mass_mₑ": 6.9, "effective_density_of_conduction_states_at_300_K_per_cm3": 4.5e+20, "conduction_bottom_at": "near k = (0.67, 0, 0)", "distance_to_the_next_conduction_band_eV": 0.06, "hole_mass_mₑ": 6.5, "hole_masses_by_direction_mₑ": {"at 15° from the normal to the ab plane": 4.7, "along b": 6.8, "at 15° from a": 9.8}, "hole_density_of_states_mass_mₑ": 10, "effective_density_of_valence_states_at_300_K_per_cm3": 8.5e+20, "valence_top_at": "zone-boundary point k = (0.5, 0.5, 0)", "distance_to_the_next_valence_band_eV": 0.11}, "ground_state": {"method": "r²SCAN", "program": "dft", "energy_above_hull_meV_per_atom": 96, "magnetic_order": "none"}, "notes_on_the_results": {"on_the_method": {"known_error": "We have no test on bands as narrow as its electrons' and holes', whose masses depend strongly on the functional, and whose real carriers often hop as small polarons."}}, "run_times": {"this_property": ["r²SCAN single point with band energies, 4 runs (20 atoms, 36 k-points): from 9 s (bands at 51 k-points) to 17 s (bands at 320 k-points) on 16 vCPUs (AMD EPYC), summing to 60 s.", "r²SCAN single point with band energies (20 atoms, 36 k-points, bands at 2 k-points): 10 s on 4 vCPUs (AMD EPYC).", "BoltzTraP2, band interpolation and Boltzmann transport (20 atoms, 4 bands, 308 irreducible k-points): 3 s on 4 vCPUs (AMD EPYC).", "Together these used 17 vCPU-minutes."]}}